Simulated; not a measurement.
{"formula": "Ra3Cr2H12", "space_group": "P-3m1", "property": "band gap", "method": {"name": "HSE06, without phonons or spin–orbit coupling, but for the values that name the coupling", "program": "dft", "known_error": "In our tests on 44 magnetic insulators of 3d metals, HSE06 missed the measured gap, mostly an edge of absorption, by 0.7 eV on average, and was usually too wide."}, "notes": ["Whether the gap is direct is judged in the zone of the magnetic cell, which is twice as large as the crystal's primitive cell and folds its bands.", "HSE06 can open a false gap in a magnetic chalcogenide, pnictide or intermetallic compound of V, Cr, Fe, Co or Ni that is really a metal, or make a real gap far too wide: in one of our tests three times the measured one.", "Excitations within a partly filled d shell can absorb light far below this gap.", "That is with the moments along c, and is only an estimate, since a magnet's band edges may be other states in the two methods.", "The remaining notes are on the crystal's structure and ground state.", "Nearly all the compounds of Ra from which the hull is built are copies of like elements' compounds, so a missing competing phase is likelier than usual.", "r²SCAN can choose the wrong magnetic order, or give one to a crystal that really has none."], "values": {"band_gap_eV": 4.46, "gap_type": "indirect", "least_direct_gap_eV": 4.52, "band_gap_with_spin_orbit_eV": 4.46}, "structure": {"cell": {"a": 5.602, "c": 9.383}, "sites": [["Ra", "1a", 0, 0, 0], ["Ra", "2d", "1/3", "2/3", 0.3631], ["Cr", "2d", "1/3", "2/3", 0.7602], ["H", "6i", 0.1907, 0.8093, 0.6479], ["H", "6i", 0.4816, 0.5184, 0.8609]], "relaxed_in": "r²SCAN", "starting_structure": "a guess, made by putting other elements into a known structure and scaling its cell"}, "ground_state": {"method": "r²SCAN", "program": "dft", "energy_above_hull_meV_per_atom": 0, "band_gap_eV": 3.09, "band_gap_with_spin_orbit_eV": 3.09, "magnetic_order": "antiferromagnetic"}, "notes_on_the_results": {"notes": ["Spin–orbit coupling doesn't change the gap in r²SCAN on this structure, and so is taken not to change HSE06's."]}, "run_times": {"this_property": ["HSE06 single point with band energies (34 atoms, 9 k-points, bands at 8 k-points, spin-polarised): 63 s on 32 vCPUs (Intel Xeon)."]}}